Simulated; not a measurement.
{"material": "Pa-3 PdSb₂(100) on P2₁3 CoSi(100)", "family": "joints between two conductors", "design": {"substrate": "CoSi", "film": "PdSb2", "fit": 1}, "method": "One abrupt interface between two stoichiometric slabs in vacuum, at 0 K, with the film strained to the substrate. Indices are on the axes of each space group's standard setting. Each crystal was relaxed beforehand in r²SCAN+rVV10 in VASP. The learned potential PET-MAD ranked its faces and endings, and with D3 chose the arrangement, and but for magnetic metals and some other magnets set the film's thinning and inner displacements and each slab's far face, which DFT holds as they are. r²SCAN+rVV10 in our DFT code (PAW, 480 eV, dipole correction) relaxed up to 6 Å on each side of the interface, and the same atoms of each slab alone, for up to three pairs of endings. The values are those of the pair with the highest work of separation less the cost of its two cuts, which is the potential's less what the bare slabs gain in DFT.", "check_against_measurements": {"summary": "The works were compared with published values for 30 pairs. The 6 pairs of solid elements, whose values rest on estimated surface energies, were 0.27 J/m² off (root mean square), but the 24 of a metal on a carbide, nitride or boride, mostly measured as liquid drops and then raised by 28% (the median by which the solid metals' calculated surface energies exceed their liquids' measured surface tensions), were 1.3 J/m² too high on average, and their differences hardly beat predicting none (1.15 against 1.26 J/m²). The work functions of 41 faces, nearly all of elements, were 0.31 eV off, and 0.11 eV too low on average. Works between other compounds, and the distance, are unchecked. About a fifth of the library was added after this comparison: most of its magnets, ordered alloys and semimetals, every crystal of over 24 atoms, and those with Pr, Nd or a noble gas.", "properties": {"work of separation": {"bar": "missed, with an error in a change of 1.18 J/m², against a bar of 0.45 and 1.44 for predicting no change", "least_change_taken_as_resolved": "1.45 J/m²"}, "contact potential": {"bar": "missed, with an error in a change of 0.41 eV, against a bar of 0.30 and 0.82 for predicting no change", "least_change_taken_as_resolved": "0.45 eV"}}}, "warnings": ["Nothing tests how far the two crystals would react in time, or whether this interface could be grown. Other faces, endings or oxygen contents can give very different values."], "substrate": {"formula": "CoSi", "space_group": "P2_13", "lattice_lengths_A": [4.376, 4.376, 4.376], "face": "(100)", "cells_in_the_ending": 1, "outer_planes_before_relaxing": "CoSi, CoSi at 0.9 Å, CoSi at 2.2 Å", "on_the_relaxed_bare_face": "each element's outermost atom lies at a depth of 0.0 Å for Si and 0.0 Å for Co", "bare_work_function_eV": 4.6}, "film": {"formula": "PdSb2", "space_group": "Pa-3", "lattice_lengths_A": [6.495, 6.495, 6.495], "face": "(100)", "cells_in_the_ending": 1, "outer_planes_before_relaxing": "Sb₂, Pd₂ at 0.8 Å, Sb₂ at 1.6 Å", "on_the_relaxed_bare_face": "each element's outermost atom lies at a depth of 0.0 Å for Sb and 1.2 Å for Pd", "note": "The lattice lengths are the unstrained crystal's, and the bare levels the strained film's.", "bare_work_function_eV": 4.88}, "fit": "1 cell of PdSb₂(100) on 2 of CoSi(100), with [010] along [011], in 38.3 Å² and 72 atoms; the film is strained by −4.7% and −4.7% in the plane and +4.5% along its normal", "values": {"work_of_separation_J_per_m2": 1.89, "shortest_distance_across_A": 2.38, "contact_potential_eV": 0.27}, "standard_errors": {}, "definitions": {"work_of_separation_J_per_m2": "The energy to part the interface into two relaxed slabs, with the film still strained.", "shortest_distance_across_A": "The shortest distance between an atom of the substrate and one of the film.", "contact_potential_eV": "The film's work function less the substrate's, on the bare faces that join."}, "search": ["the learned potential PET-MAD, with D3's dispersion, relaxed 32 placings, and has a work of separation of 2.10 J/m² for this one", "CoSi ends, before relaxing and in one cell of its face, in CoSi, CoSi at 0.9 Å, CoSi at 2.2 Å", "PdSb₂ ends, before relaxing and in one cell of its face, in Sb₂, Pd₂ at 0.8 Å, Sb₂ at 1.6 Å"], "other_endings": [], "bonding": "shortest distance across 2.38 Å (Sb–Co, the film's atom first); contacts within 1.17 times their covalent radii and 0.7 Å of both atoms' shortest: Sb–Co 7.8 per nm² at 2.38–3.01 Å, Pd–Si 5.2 per nm² at 2.61–2.68 Å, Sb–Si 5.2 per nm² at 2.75–2.78 Å, Pd–Co 5.2 per nm² at 2.82–2.84 Å", "structure": {"cell_A": [[4.376, 4.376, 0.0], [-4.376, 4.376, 0.0], [0.0, 0.0, 40.32]], "symbols": "Co Si Si Co Co Si Si Co Co Si Si Co Co Si Si Co Co Si Si Co Co Si Si Co Co Si Si Co Co Si Si Co Co Si Si Co Co Si Si Co Co Si Si Co Co Si Si Co Sb Sb Pd Pd Sb Sb Sb Sb Pd Pd Sb Sb Sb Sb Pd Pd Sb Sb Sb Sb Pd Pd Sb Sb", "substrate_atoms": 48, "positions_from_the_learned_potential_A": [[0.47, 1.76, 7.5], [-1.71, 6.94, 7.43], [0.42, 3.94, 8.07], [-1.73, 4.79, 8.3], [1.74, 2.65, 9.58], [-0.41, 6.15, 9.57], [-2.61, 4.78, 10.39], [-0.46, 8.28, 10.47], [0.46, 1.72, 11.72], [-1.78, 6.97, 11.76], [0.41, 3.97, 12.57], [-1.73, 4.83, 12.62], [1.73, 2.64, 13.89], [-0.41, 6.15, 13.94], [-2.59, 4.78, 14.75], [-0.46, 8.29, 14.8], [0.47, 1.72, 16.04], [-1.76, 6.97, 16.12], [0.42, 3.97, 16.94], [-1.73, 4.83, 16.95], [1.75, 2.63, 18.19], [-0.42, 6.13, 18.38], [-2.55, 4.88, 19.14], [3.87, 3.97, 19.03], [0.47, 6.13, 7.5], [-1.71, 2.56, 7.43], [0.42, 8.32, 8.07], [2.64, 4.79, 8.3], [-2.64, 2.65, 9.58], [-0.41, 1.77, 9.57], [1.77, 4.78, 10.39], [-0.46, 3.9, 10.47], [0.46, 6.1, 11.72], [-1.78, 2.59, 11.76], [0.41, 8.34, 12.57], [2.64, 4.83, 12.62], [1.73, 7.02, 13.89], [-0.41, 1.78, 13.94], [1.78, 4.78, 14.76], [-0.46, 3.91, 14.8], [0.46, 6.1, 16.05], [-1.79, 2.61, 16.13], [0.41, 8.34, 16.94], [2.62, 4.85, 16.97], [1.69, 7.01, 18.26], [-0.4, 1.78, 18.26], [1.71, 4.74, 19.23], [-0.45, 3.9, 19.07], [1.71, 4.44, 32.89], [-1.5, 5.63, 32.89], [0.73, 2.29, 31.69], [0.67, 6.6, 31.7], [3.86, 4.45, 31.01], [-1.5, 3.48, 31.01], [0.77, 5.51, 29.35], [1.82, 2.19, 29.35], [-1.43, 4.39, 28.44], [2.95, 4.39, 28.44], [0.75, 7.63, 27.5], [-0.3, 2.21, 27.49], [1.9, 4.42, 25.98], [-1.47, 5.44, 25.98], [0.75, 2.24, 25.04], [0.72, 6.57, 25.04], [4.01, 4.41, 24.08], [-1.47, 3.32, 24.09], [0.66, 5.32, 22.69], [1.91, 2.29, 22.63], [-1.57, 4.47, 21.59], [2.88, 4.48, 21.57], [0.69, 7.5, 20.93], [-0.31, 2.31, 20.95]], "relaxed_positions_A": [[0.47, 1.76, 7.5], [-1.71, 6.94, 7.43], [0.42, 3.94, 8.07], [-1.73, 4.79, 8.3], [1.74, 2.65, 9.58], [-0.41, 6.15, 9.57], [-2.61, 4.78, 10.39], [-0.46, 8.28, 10.47], [0.46, 1.72, 11.72], [-1.78, 6.97, 11.76], [0.41, 3.97, 12.57], [-1.73, 4.83, 12.62], [1.73, 2.64, 13.89], [-0.41, 6.15, 13.94], [-2.59, 4.78, 14.75], [-0.45, 8.29, 14.81], [0.46, 1.72, 16.07], [-1.76, 6.97, 16.13], [0.42, 3.96, 16.95], [-1.73, 4.82, 16.98], [1.74, 2.62, 18.22], [-0.4, 6.12, 18.42], [-2.57, 4.87, 19.14], [3.86, 3.95, 19.06], [0.47, 6.13, 7.5], [-1.71, 2.56, 7.43], [0.42, 8.32, 8.07], [2.64, 4.79, 8.3], [-2.64, 2.65, 9.58], [-0.41, 1.77, 9.57], [1.77, 4.78, 10.39], [-0.46, 3.9, 10.47], [0.46, 6.1, 11.72], [-1.78, 2.59, 11.76], [0.41, 8.34, 12.57], [2.64, 4.83, 12.62], [1.73, 7.02, 13.89], [-0.41, 1.78, 13.94], [1.78, 4.78, 14.76], [-0.45, 3.91, 14.8], [0.47, 6.09, 16.08], [-1.78, 2.6, 16.14], [0.41, 8.33, 16.95], [2.61, 4.84, 17.01], [1.7, 7.02, 18.29], [-0.39, 1.76, 18.31], [1.7, 4.75, 19.25], [-0.47, 3.9, 19.1], [1.7, 4.45, 32.9], [-1.5, 5.64, 32.9], [0.72, 2.3, 31.7], [0.66, 6.61, 31.71], [3.85, 4.46, 31.02], [-1.5, 3.49, 31.02], [0.77, 5.53, 29.36], [1.82, 2.2, 29.36], [-1.43, 4.4, 28.44], [2.94, 4.4, 28.44], [0.74, 7.65, 27.51], [-0.31, 2.22, 27.5], [1.91, 4.43, 25.99], [-1.46, 5.46, 26.01], [0.75, 2.23, 25.08], [0.74, 6.59, 25.07], [4.01, 4.4, 24.12], [-1.44, 3.35, 24.14], [0.63, 5.42, 22.7], [1.84, 2.34, 22.66], [-1.6, 4.56, 21.62], [2.81, 4.55, 21.6], [0.63, 7.64, 21.03], [-0.4, 2.39, 21.02]], "largest_force_eV_per_A": 0.03}, "run_times": ["structure search with the learned potential PET-MAD and D3 (72 atoms): 159 s on 16 vCPUs (AMD EPYC).", "r²SCAN+rVV10 relaxation of a slab in our DFT code, 3 runs (24 to 72 atoms): 72 to 252 s each on 16 vCPUs (AMD EPYC, Intel Xeon).", "r²SCAN+rVV10 single point of a slab in our DFT code, 3 runs (24 to 72 atoms): 46 to 195 s each on 16 vCPUs (AMD EPYC, Intel Xeon)."]}